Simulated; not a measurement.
{"formula": "Ge7Si9", "space_group": "P1", "property": "spin–orbit splittings at the band edges", "method": {"name": "r²SCAN with spin–orbit coupling", "program": "dft", "known_error": "In our tests on 11 semiconductors with no atom heavier than tellurium, r²SCAN's split-off energies were typically 5% under the measured ones (in Carrier and Wei, arXiv:cond-mat/0403409), while its gaps are usually too narrow, and its spin splittings have had only one test against measurement (Sakano et al., arXiv:1205.3005)."}, "notes": ["The bands, and so the gap, were made self-consistent with spin–orbit coupling, with no atom moved.", "Coordinates of k are in the reciprocal axes of the conventional cell."], "caution": "Some of these results are doubtful; see the notes after them.", "values": {"r²SCAN_gap_without_the_coupling_eV": 0.72, "r²SCAN_gap_with_the_coupling_eV": 0.67, "valence_top_at": "Γ", "conduction_bottom_at": "near k = (0, 0.21, −0.42)", "valence_spin_splitting_meV": 0, "valence_spin_splitting_coefficient_α_eV_Å": "under 0.05", "conduction_spin_splitting_meV": 1}, "structure": {"cell": {"a": 5.534, "b": 7.828, "c": 15.657, "alpha": 90, "beta": 90.01, "gamma": 90}, "sites": [["Ge", "1a", 0, 0, 0], ["Ge", "1a", 0.0008, 0.4954, 0], ["Ge", "1a", 0.0038, 0.9988, 0.4995], ["Ge", "1a", 0.0081, 0.4955, 0.7524], ["Ge", "1a", 0.2552, 0.0024, 0.1283], ["Ge", "1a", 0.2546, 0.493, 0.1284], ["Ge", "1a", 0.2577, 0.4944, 0.6245], ["Ge", "1a", 0.5009, 0.7491, 0.8777], ["Ge", "1a", 0.506, 0.7523, 0.6238], ["Ge", "1a", 0.5087, 0.7475, 0.1265], ["Ge", "1a", 0.7495, 0.2432, 0.7512], ["Ge", "1a", 0.7615, 0.7475, 0.2543], ["Ge", "1a", 0.7608, 0.7522, 0.7512], ["Ge", "1a", 0.9979, 0.4968, 0.4981], ["Si", "1a", 0.0063, 0.0016, 0.2539], ["Si", "1a", 0.0068, 0.4938, 0.2538], ["Si", "1a", 0.0131, 1.0001, 0.7509], ["Si", "1a", 0.2525, 0.0011, 0.6259], ["Si", "1a", 0.2526, 0.0014, 0.8754], ["Si", "1a", 0.2579, 0.4942, 0.8767], ["Si", "1a", 0.2584, 0.4962, 0.375], ["Si", "1a", 0.259, 0.9993, 0.375], ["Si", "1a", 0.4992, 0.748, 0.3766], ["Si", "1a", 0.5001, 0.2464, 0.8777], ["Si", "1a", 0.5043, 0.2475, 0.3753], ["Si", "1a", 0.505, 0.2435, 0.6236], ["Si", "1a", 0.5134, 0.2479, 0.1279], ["Si", "1a", 0.7453, 0.2475, 0.0013], ["Si", "1a", 0.7474, 0.2462, 0.4994], ["Si", "1a", 0.751, 0.7492, 0.498], ["Si", "1a", 0.7573, 0.2479, 0.2528], ["Si", "1a", 0.7553, 0.7478, 0.0013]], "relaxed_in": "r²SCAN", "starting_structure": "a calculated one from the Open Quantum Materials Database"}, "ground_state": {"method": "r²SCAN", "program": "dft", "energy_above_hull_meV_per_atom": 8, "magnetic_order": "none"}, "notes_on_the_results": {"notes": ["Without the coupling, the valence edge at Γ has three levels within 37 meV. With it, the second pair of levels there lies 24 meV lower than the first, and the third 174 meV lower. The closest fit to one threefold level has a split-off energy of 160 meV. That doesn't count as a value, since without the coupling another level lies only 239 meV beyond them, and may be among those pairs.", "Without the coupling, the conduction edge isn't a threefold level that lies clear of the other bands, so it gets no split-off energy.", "Spins at the valence edge: the band's two branches lie within 1 meV of each other. Near Γ they have no splitting that is linear in k, or one with a coefficient under 0.05 eV Å. The fit gives about 0.010, which is too small to be resolved here.", "Spins at the conduction edge: the band's two branches lie within 1 meV of each other. The edge lies 0.171 Å⁻¹ from the zone-boundary point k = (0, 0, 0.5), where time reversal makes them meet, and 195 meV lower than the band there. That is more than the splitting, so the edge has been moved by something else, and no linear coefficient describes it.", "The remaining notes are on the crystal's structure and ground state.", "At its size, the gap in r²SCAN is typically 20 to 40% too narrow, by our tests, and can be under half the real one."]}, "run_times": {"this_property": ["r²SCAN+SOC single point with band energies (32 atoms, 24 k-points, with a search for the band edges over many further k-points): 3.9 min on 16 vCPUs (AMD EPYC)."]}}